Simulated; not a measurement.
{"formula": "Ca2RhAu3Ga4", "space_group": "P-4m2", "property": "orbital make-up of the electronic states", "method": {"name": "r²SCAN, with Löwdin's projections of the states", "program": "our DFT code", "known_error": "In our tests on 61 crystals, our DFT code and VASP agreed within 0.05 eV on a centre and 1 point on a share nine times in ten, but another choice of orbitals often changes a share by 10 to 60% of itself, and typically moves a centre by 0.1 eV, or by 0.3 for an early metal's d and 0.7 for a metal's p."}, "notes": ["Our DFT code projects the states on free atoms' orbitals, made orthogonal by Löwdin's method, and our own script averages over energy, so counts and shares are approximate.", "A shell's centre is the mean energy of the middle 80% of its filled states, over all its element's atoms, and its marks are the means around their 10% and 90% points. Its count includes its share of the bonds, so a formally empty shell has one too.", "Energies are from the Fermi level, and states are counted down to −12 eV, or −17 for Ga 4s and Ga 4p. A shell may have gaps between its marks, so its centre is a mean and needn't be a level. Weight in a distant band can pull a mark far out, and the centre too.", "Densities of states are of both spins, and are converged to about 5%, except beside narrow peaks and in dips. Those at the Fermi level are averaged over about 0.1 eV, so beside a steep edge they take in its tail.", "The rest of the states lies in shells that aren't named, such as most elements' outer s, or in no orbital, as between the atoms. Most metals' empty p shells aren't projected on, so their neighbours' counts and shares take in part of that weight.", "The empty d shell of Ca is projected on for the shares, and not for the counts.", "The d shell of Ca is wide enough to take in part of the neighbours' states, so its weight at the Fermi level can be too high.", "These states are calculated without spin–orbit coupling, which would split Au 5d."], "values": {"filled_shells": {"Rh 4d": {"electrons_per_atom": 8.5, "centre_eV": -2.43, "lower_mark_eV": -4.4, "upper_mark_eV": -1.3}, "Au 5d": {"electrons_per_atom": 9.6, "centre_eV": -5.4, "lower_mark_eV": -6.4, "upper_mark_eV": -4.0}, "Ga 4s": {"electrons_per_atom": 1.3, "centre_eV": -6.63, "lower_mark_eV": -9.4, "upper_mark_eV": -1.7}, "Ga 4p": {"electrons_per_atom": 2.5, "centre_eV": -3.27, "lower_mark_eV": -7.1, "upper_mark_eV": -0.5}}, "states_at_the_fermi_level_per_eV_per_atom": 0.33, "mean_states_per_eV_per_atom_in_ranges_from_the_fermi_level": {"−1.5 to 0 eV": 0.39, "−0.3 to 0 eV": 0.37, "0 to 0.3 eV": 0.36, "0 to 1.5 eV": 0.41}, "shares_at_the_fermi_level_percent": {"Ga 4p": 49, "Ca 3d": 19, "Rh 4d": 10, "Au 5d": 7, "Ga 4s": 5, "the rest": 10}, "states_at_the_fermi_level_per_eV_per_atom_of_its_element": {"Ca 3d": 0.32, "Rh 4d": 0.35, "Au 5d": 0.08, "Ga 4s": 0.04, "Ga 4p": 0.41}}, "structure": {"cell": {"a": 4.16, "c": 11.185}, "sites": [["Ca", "2g", 0, 0.5, 0.2489], ["Rh", "1a", 0, 0, 0], ["Au", "1b", 0.5, 0.5, 0], ["Au", "2g", 0, 0.5, 0.6444], ["Ga", "1c", 0.5, 0.5, 0.5], ["Ga", "1d", 0, 0, 0.5], ["Ga", "2g", 0, 0.5, 0.8709]], "relaxed_in": "r²SCAN", "starting_structure": "a calculated one from the Alexandria database"}, "ground_state": {"method": "r²SCAN", "program": "our DFT code", "energy_above_hull_meV_per_atom": 32, "magnetic_order": "none"}, "notes_on_the_results": {"notes": ["Within 1.5 eV of the Fermi level the density of states, per eV and atom and averaged over about 0.1 eV, is highest (0.50) at +0.40 eV. Within 1.5 eV of the Fermi level it is lowest (0.33) at +0.05 eV."]}, "run_times": {"this_property": ["Our DFT code, r²SCAN single point with density of states, 2 runs (10 atoms, 324 k-points, 1,536-point k-mesh for the density of states): 36 to 37 s each on 16 vCPUs (AMD EPYC).", "Of these, the runs added for the analysis of the shells (methods run: r²SCAN) used 9.9 vCPU-minutes.", "Of these, the runs added for the analysis of the Fermi level (methods run: r²SCAN) used 9.6 vCPU-minutes.", "A calculation may also rest on runs that weren't added for it."]}}